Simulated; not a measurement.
{"formula": "CaBi2S4", "space_group": "Cmcm", "property": "band gap", "method": {"name": "HSE06, without phonons or spin–orbit coupling, but for the values that name the coupling", "program": "dft", "known_error": "In our tests on 56 compounds of Tl, Pb or Bi, HSE06 without spin–orbit coupling missed the measured gap by 0.5 eV on average, and was usually too wide."}, "notes": ["HSE06's band edges were sought on its k-mesh, at points where the ground state's bands lie at or near their edges, and where its own levels pointed to a narrower gap. So a place that symmetry doesn't fix is usually taken from those bands, and is only rough.", "The change that spin–orbit coupling makes to the gap is from HSE06 made self-consistent with it.", "The gap with the coupling is the one to compare with measurement.", "In our tests on 16 gaps under 4 eV, HSE06 with the coupling was 0.2 eV narrower than measured on average, and it can be 1 eV narrower in an ionic crystal.", "Coordinates of k are in the reciprocal axes of the conventional cell."], "structure": {"cell": {"a": 3.94, "b": 13.119, "c": 13.495}, "sites": [["Ca", "4c", 0, 0.1151, 0.25], ["Bi", "8f", 0, 0.366, 0.0739], ["S", "4a", 0, 0, 0], ["S", "4c", 0, 0.4659, 0.25], ["S", "8f", 0, 0.2766, 0.6217]], "relaxed_in": "r²SCAN+rVV10", "starting_structure": "a calculated one from the Alexandria database"}, "values": {"band_gap_eV": 1.7, "gap_type": "indirect", "valence_top_at": "near k = (0.1, 0, 0)", "conduction_bottom_at": "zone-boundary point k = (0, 1, 0)", "least_direct_gap_eV": 1.73, "least_direct_gap_at": "zone-boundary point k = (0, 1, 0)", "band_gap_with_spin_orbit_eV": 0.77, "gap_type_with_spin_orbit": "indirect, but nearly direct", "least_direct_gap_with_spin_orbit_eV": 0.79}, "ground_state": {"method": "r²SCAN+rVV10", "program": "dft", "energy_above_hull_meV_per_atom": 49, "band_gap_eV": 1.4, "band_gap_with_spin_orbit_eV": 0.54, "magnetic_order": "none"}, "run_times": {"this_property": ["HSE06 single point with band energies, 2 runs (14 atoms): 12 s (12 k-points, bands at 2 k-points) and 20 s (40 k-points, bands at 7 k-points) on 16 vCPUs (AMD EPYC).", "HSE06+SOC single point with band energies (14 atoms, 12 k-points, bands at 2 k-points): 66 s on 16 vCPUs (AMD EPYC).", "Together these used 26 vCPU-minutes."]}}